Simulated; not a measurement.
{"formula": "YbPd2Al3", "space_group": "P6/mmm", "property": "Bader charges", "method": {"name": "r²SCAN, with Bader's analysis of the density", "program": "our DFT code", "known_error": "In our tests on over 100 crystals, our DFT code's and VASP's mean charges of an element differed by 0.01 e in the median, and by about 0.3 e at most, in perchlorates, where our DFT code's match a calculation with all the electrons."}, "notes": ["Sites are numbered by element in the order of the structure's list, and are given only where an element's atoms differ by 0.05 e or more.", "A Bader charge is not an oxidation state: in a salt it's usually smaller, and in an alloy it also counts how the atoms share the space.", "Our own script averages the atoms' charges, and gives any maximum of the density on a bond between two like atoms of a non-metal or metalloid to those atoms.", "Electrons between the atoms, as in an electride, count as an atom's unless the density has a maximum there.", "The values leave out spin–orbit coupling.", "The remaining notes are on the crystal's structure and ground state.", "r²SCAN binds trivalent Yb too weakly, by about 0.6 eV for each Yb atom beyond its usual error, and divalent YbCl₂ by 0.4, in our tests against measurement. It also puts Yb's filled 4f levels too high, which narrows the gap of a compound of divalent Yb or closes it."], "caution": "The crystal's structure or ground state is in some doubt; see the notes after the results.", "structure": {"cell": {"a": 9.295, "c": 4.237}, "sites": [["Yb", "1a", 0, 0, 0], ["Yb", "2d", "1/3", "2/3", 0.5], ["Pd", "6l", 0.184, 0.368, 0], ["Al", "3f", 0.5, 0, 0], ["Al", "6k", 0.3042, 0, 0.5]], "relaxed_in": "r²SCAN", "starting_structure": "a measured one from the Crystallography Open Database"}, "values": {"mean_charges_e": {"Yb": 1.47, "Pd": -2.55, "Al": 1.21}, "charges_of_unlike_sites_e": {"Al1": 1.3, "Al2": 1.16}, "mean_basin_volumes_Å3": {"Yb": 16.3, "Pd": 27.9, "Al": 11.2}}, "ground_state": {"method": "r²SCAN", "program": "our DFT code", "energy_above_hull_meV_per_atom": 0, "magnetic_order": "antiferromagnetic", "kind_of_order_is_decided_in_this_method": false}, "notes_on_the_results": {"notes": ["The remaining notes are on the crystal's structure and ground state.", "The magnetic order is undecided, since the lowest states are too close to rank with confidence. DFT often gives a metal weak moments that the real one lacks, so this one's may not be real.", "Spin–orbit coupling takes the ground state's density of states at the Fermi level from 1.04 to 1.70 per eV per atom. So large a change may come from a sharp peak, and is then unreliable.", "Spin–orbit coupling takes the ground state's largest spin moment from 0.29 to 0.20 μB."]}, "run_times": {"this_property": ["Our DFT code, r²SCAN single point with Bader charges, with its SCF unconverged (36 atoms, 216 k-points, spin-polarised): 9.2 min on 16 vCPUs (AMD EPYC).", "Our DFT code, r²SCAN single point with Bader charges (36 atoms, 216 k-points, spin-polarised): 2.3 h on 32 vCPUs (AMD EPYC).", "Together these used 77 vCPU-hours."]}}